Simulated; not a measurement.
{"film": "amorphous InGaZnO₄ (cooled at 270 K/ps)", "defect": "one H in an oxygen vacancy", "method": "Plane-wave PAW DFT in VASP 6.6.1, with the potentials In_d, Ga_d_GW, Zn, O and H, at 450 eV, in a periodic amorphous cell of about 72 metal atoms, made self-consistent at the one k-point (¼, ¼, ¼). Each run begins with a rough one in PBEsol, which in a charged cell gives a BRMIX warning, as it starts from neutral atoms. Every run is a single point at a structure that r²SCAN relaxed in our DFT code, in a cell that a learned potential had quenched. A defect's structure is a minimum from a search about one site. It needn't be the lowest there, nor its charge the stable one. The cell has one defect for about 100 O, and a uniform background cancels any charge. Its O are matched to the perfect film's by the least movement, which also names any vacant site, and a distance from the defect is from the nearest of that site and its H. r²SCAN and LAK are meta-GGAs, and HSE06 is a screened hybrid. A shift is a core electron's binding energy, as XPS sees it, less its element's mean in the perfect cell. An initial-state shift has no hole, and is that of the depth of r²SCAN's 1s level, for the metals too. A shift with the hole comes from the cost in total energy of taking an electron from one atom's O 1s, In 3d, Ga 2p or Zn 2p shell and out of the cell, while the valence electrons relax, without spin, and the atoms and the other core electrons are held. That cost less the 1s level's depth is set against its mean over eight O, or two atoms of that metal, drawn at random from the perfect cell, and the difference is added to the initial-state shift. A defect's cell is aligned with the perfect one on the levels of the half of the atoms that lie furthest from the defect. The atoms described are any hydroxyl's O, the nearest metal to any H on metal and, where electrons are trapped, the nearby metal or pair of metals whose spheres gain most s electrons in r²SCAN. Beside an H, those must also match the metals that hold the electrons in our DFT code. If that leaves no O or no metal, the most changed one is added, which is that within 4 Å whose 1s level the defect moves most, up or down. In, Ga and Zn count as bonded to O within 2.65, 2.35 and 2.5 Å, and to H within 2.45, 2.2 and 2.25, and H to O within 1.3.", "film's_making": "The film is modelled by 8 cubic, periodic and stoichiometric cells of 168 atoms, with no surface and no hydrogen of their own. A learned potential cooled each from a melt, at 270 K/ps from 1,900 to 700 K, at no pressure. r²SCAN relaxed the cells to zero pressure, though a cube keeps a shear stress of about 1 GPa, and aged them: it put a vacancy (neutral, and +2) or a proton at each O, or a hydride beside each metal atom, relaxed, undid that and relaxed again, and kept any form that was over 0.04 eV lower with no O–O or metal–metal bond. A wider search can still find lower ones. A sputtered or ALD film isn't made so, and its structure may differ.", "known_errors": "An initial-state shift can have the wrong sign beside a defect: in our first 450 or so defects, r²SCAN's hole added 0.4 to 1.0 eV at a hydroxyl, and took 0.3 to 1.0 eV from a metal with trapped electrons, 0.2 ± 0.1 from a hydride's metal and 0.1 ± 0.2 from an O beside a vacancy. Beside a charged defect that was alone, with no free carriers, the shifts would be roughly 0.2 eV higher for each positive charge and lower for each negative one, which can be 100% of them, and that isn't added. The few drawn atoms leave the zero of the shifts with a hole unsure by about 0.04 eV, or 8% of a shift of 0.5 eV. In five defects' cells, a cutoff of 600 eV or four k-points moved r²SCAN's shifts by at most 0.01 eV, or 2% of their mean size. Between gases, such shifts were within about 5% of those of PySCF with all electrons, though each metal had only two or three gases. No larger cell was tried, and no second code has repeated a film.", "lab_check": "Against hydroxyls' measured O 1s shifts in eight crystalline hydroxides and oxyhydroxides, r²SCAN's were 14% (0.16 eV) off on average, mostly too small, which passes our bar of 25%. LAK's and HSE06's were 12% off. In amorphous InGaZnO₄, ZnGa₂O₄ and ZnAl₂O₄, seven separations of O 1s from a metal's line, less the same in that metal's own oxide, were 92% (0.23 eV) off in r²SCAN, which misses that bar, though the sources themselves scatter by 0.1 to 0.3 eV. The shifts of metal–metal bonds in GaSe and InSe had the right sign and were 33% too small, but are too few for a test. No shift at a vacancy or a hydride was checked.", "series": "XPS shifts: single H atoms in oxygen vacancies in amorphous InGaZnO₄ (cooled at 270 K/ps)", "cell": {"name": "cell 2, site 133", "atoms_with_no_defect": "In24 Ga24 Zn24 O96", "side_Å": 13.05, "film's_density_g/cm³": 5.75}, "charge": "+1", "hydrogen_is": "H on metal", "metals_about_the_vacant_site_in_the_perfect_film": "InZn2", "atoms_within_4_Å_of_the_defect_or_described_below,_by_their_numbers_in_this_cell,_xyz_in_Å": "the vacant site: 3.50 -1.08 -1.67; H 167: 0.00 0.00 0.00; Zn 51: 0.16 1.37 0.89; Zn 56: 2.21 -1.58 -0.54; Ga 46: -0.04 -0.40 -1.75; O 151: 3.76 -2.80 -1.07; O 142: 1.87 0.09 -1.63; In 15: 2.53 -0.53 -3.58; Zn 57: 4.54 0.93 -1.47; O 127: 0.38 -2.17 -1.24; O 83: 4.44 -1.31 -4.08; O 77: -1.69 1.40 1.43; O 85: -1.60 0.53 -2.08; O 146: 6.00 -0.08 -2.00; In 19: 5.85 -2.19 -2.60; O 94: 2.37 -3.06 -3.42; O 98: 3.57 1.51 -3.11; Zn 60: -2.21 -0.62 1.91; Zn 61: 1.55 -0.74 2.47; O 81: 1.58 1.23 2.32; O 114: 1.00 2.91 -0.10; O 165: 2.84 -1.61 1.30; Ga 45: 3.44 -4.12 -2.30; O 90: -1.81 -2.32 1.08; O 115: -0.45 -0.98 3.01; In 22: -2.82 1.45 -0.46; Zn 64: 3.49 -3.42 0.81; O 101: 5.63 -0.35 0.96; O 118: 0.42 -1.09 -3.55; O 73: 3.87 2.24 -0.29; In 1: 1.99 2.37 -1.93; O 124: 4.98 -4.00 -3.38; O 95: -3.69 -0.55 0.17; Zn 50: -0.39 -2.97 2.30; Ga 38: 0.57 -3.07 -3.04; O 100: -5.95 -2.35 -0.90; O 156: -1.78 3.10 -1.61; In 2: -0.87 -3.81 -0.42; Zn 49: 5.03 0.21 -5.10", "about_this_form": ["The film doesn't go back once this defect is undone, so its changes include a lasting rearrangement."], "atoms": [{"line": "O 1s of atom 151", "is": "the most changed O within 4 Å", "neighbours_(and_how_many_O_each_metal_has)": "Ga at 1.84 Å (4 O), Zn at 1.99 Å (4 O), Zn at 2.04 Å (4 O)", "from_the_defect_Å": 1.84, "in_the_perfect_film": "Ga at 1.78 Å (4 O), Zn at 1.92 Å (4 O), In at 2.16 Å (6 O)", "moved_from_there_Å": 1.38, "initial-state_shift_in_r²SCAN_eV": 0.14, "of_which_the_change_from_the_perfect_film_eV": 0.65, "shift_with_the_hole_eV": {"r²SCAN": 0.03, "LAK": 0.04, "HSE06": 0.01}}, {"line": "Zn 2p of atom 51", "is": "the nearest metal to an H on metal", "neighbours": "O at 1.93, 2.01 and 2.02 Å; H at 1.65 Å; nearest metal Zn at 2.98 Å", "from_the_defect_Å": 1.65, "in_the_perfect_film": "O at 1.90, 1.98, 2.02 and 2.05 Å; nearest metal In at 2.98 Å", "moved_from_there_Å": 0.17, "initial-state_shift_in_r²SCAN_eV": 0.64, "of_which_the_change_from_the_perfect_film_eV": 0.31, "shift_with_the_hole_eV": {"r²SCAN": 0.28, "LAK": 0.29, "HSE06": 0.27}}], "other_atoms_within_4_Å": {"columns": "the atom (and its neighbours), its distance from the defect in Å, its initial-state shift in r²SCAN, and the change in that from the perfect film, in eV", "rows": ["Zn 56 (4 O) 1.78 0.45 0.23", "Ga 46 (4 O and 1 H, was 4 O) 1.80 0.32 -0.01", "O 142 (In2GaZn, was InGaZn2) 2.00 0.54 -0.03", "In 15 (6 O) 2.21 0.51 0.56", "Zn 57 (3 O, was 5 O) 2.27 0.75 1.10", "O 127 (InGa2Zn) 2.53 0.12 -0.21", "O 83 (In3Zn) 2.60 0.39 0.26", "O 77 (InGaZn2) 2.62 0.23 -0.13", "O 85 (InGa2Zn, was InGaZn) 2.67 0.18 -0.04", "O 146 (In2Zn2) 2.72 0.32 0.58", "In 19 (5 O) 2.77 0.38 0.13", "O 94 (In2Ga2) 2.87 0.03 0.10", "O 98 (In2Zn2) 2.97 -0.19 0.26", "Zn 60 (5 O, was 4 O) 2.99 -0.25 0.03", "Zn 61 (4 O) 3.01 -0.02 0.20", "O 81 (InGaZn2) 3.06 0.49 0.15", "O 114 (In3Zn) 3.08 0.57 0.35", "O 165 (Zn4) 3.09 0.10 -0.34", "Ga 45 (4 O) 3.11 0.01 0.51", "O 90 (InGaZn2) 3.13 -0.23 -0.26", "O 115 (GaZn3, was GaZn2) 3.19 0.15 0.40", "In 22 (6 O) 3.20 0.40 0.27", "Zn 64 (4 O) 3.41 -0.04 0.03", "O 101 (InGaZn, was InGaZn2) 3.47 -0.03 0.03", "O 118 (In2Ga2) 3.61 0.20 -0.36", "O 73 (In2Zn2) 3.61 0.12 0.40", "In 1 (6 O) 3.64 0.47 0.26", "O 124 (In3Ga) 3.69 -0.13 0.17", "O 95 (In2GaZn, was In2Ga) 3.73 -0.06 0.14", "Zn 50 (4 O) 3.78 0.26 -0.23", "Ga 38 (5 O) 3.80 -0.22 -0.11", "O 100 (In2Ga) 3.90 0.05 0.02", "O 156 (In2GaZn) 3.92 -0.01 -0.06", "In 2 (6 O) 3.93 -0.42 -0.44", "Zn 49 (3 O) 3.97 0.63 -0.18"]}, "initial-state_shifts_in_r²SCAN_of_the_cell's_95_O": {"mean_change_from_the_perfect_film_of_the_21_within_4_Å_eV": 0.1, "greatest_eV": {"here": 0.89, "at_the_same_sites_in_the_perfect_film": 0.89}, "number_over_+0.8_eV": {"here": 2, "at_the_same_sites_in_the_perfect_film": 3}}, "rough_addition_to_the_shifts_beside_the_defect_if_it_were_alone,_with_no_background_or_free_carriers,_as_a_point_charge_in_the_film's_calculated_static_permittivity_eV": 0.21, "mean_seconds_for_one_hole_on_16_vCPUs,_with_the_last_two_starting_from_r²SCAN's_orbitals": {"the start in PBEsol": 239, "r²SCAN": 482, "LAK": 566, "HSE06": 2542}, "run_times": ["r²SCAN ground state, with core levels and field gradients, in VASP, 2 runs (168 atoms): 722 to 799 s each on 16 vCPUs (AMD EPYC, Intel Xeon).", "single points with a core hole in r²SCAN, then LAK, then HSE06, in VASP, 2 runs (168 atoms): 3,697 to 3,964 s each on 16 vCPUs (AMD EPYC).", "LAK ground state, with core levels and field gradients, in VASP (168 atoms): 939 s on 16 vCPUs (AMD EPYC).", "HSE06 ground state, with core levels and field gradients, in VASP (168 atoms): 3,819 s on 16 vCPUs (AMD EPYC)."]}